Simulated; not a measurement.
{"formula": "Pd7Bi2Te2", "space_group": "C2/m", "property": "electric field gradients and quadrupole couplings", "method": {"name": "r²SCAN", "program": "our DFT code", "known_error": "In our tests on 74 crystals, 83 quadrupole couplings of various elements lay typically 10% from the measured ones, and within 25% four times in five, though small ones can be far off."}, "notes": ["The gradients are for atoms at rest. Vzz is the tensor's principal value of largest size. A coupling is the size of eQVzz/h, for the isotope's tabulated quadrupole moment Q (Stone, IAEA, INDC(NDS)-0833, 2021, and for Bi arXiv:2503.19488). A site's number counts its element's sites in the structure's order. The gradients are calculated with harder PAW data than usual, which can change the gradients at elements other than Bi by about a tenth.", "Spin–orbit coupling is left out, which can move the gradients at and beside Bi and Te. In our tests it moved some heavy elements' by next to nothing, and Bi's in Bi₂Se₃ by over half."], "caution": "Some of these results are doubtful; see the notes after them.", "structure": {"cell": {"a": 9.452, "b": 9.659, "c": 5.193, "beta": 112.9}, "sites": [["Pd", "2a", 0, 0, 0], ["Pd", "4i", 0.3343, 0, 0.4984], ["Pd", "8j", 0.1678, 0.2466, 0.1787], ["Bi", "4h", 0, 0.2515, 0.5], ["Te", "4i", 0.2664, 0, 0.9605]], "relaxed_in": "r²SCAN", "starting_structure": "a calculated one from the Alexandria database"}, "values": {"sites": {"Pd1": {"Vzz_1e21_V_per_m2": 2.19, "asymmetry": 0.09, "isotope": "105Pd", "quadrupole_coupling_size_MHz": 35.0, "highest_NQR_line_MHz": 10.5}, "Pd2": {"Vzz_1e21_V_per_m2": -2.09, "asymmetry": 0.68, "isotope": "105Pd", "quadrupole_coupling_size_MHz": 33.3, "highest_NQR_line_MHz": 9.28}, "Pd3": {"Vzz_1e21_V_per_m2": 2.54, "asymmetry": 0.75, "isotope": "105Pd", "quadrupole_coupling_size_MHz": 40.6, "highest_NQR_line_MHz": 11.2}, "Bi": {"Vzz_1e21_V_per_m2": -64.7, "asymmetry": 0.23, "Vzz_axis": "towards a neighbouring Pd", "isotope": "209Bi", "quadrupole_coupling_size_MHz": 660, "highest_NQR_line_MHz": 110}, "Te": {"Vzz_1e21_V_per_m2": -18.4, "asymmetry": 0.74}}}, "ground_state": {"method": "r²SCAN", "program": "our DFT code", "energy_above_hull_meV_per_atom": 70, "magnetic_order": "none"}, "notes_on_the_results": {"notes": ["By Löwdin's projections, Bi's p orbital along the axis of Vzz holds 1.16 electrons, and the two across it 0.93 each on average. These counts move charge from anions to cations, so they compare only between sites with like neighbours, and to about 0.03 electron. In our tests such counts followed large changes of a gradient, but not always those of about 10%.", "The gradient at Pd1, Pd2 and Pd3 is what is left of large parts that cancel. In our repeats of gradients over 0.3 × 10²¹ V/m² that passed our other checks, our DFT code's and VASP's sizes differed by over a quarter at 3 of 36 sites of Pd and 12 of 55 of Pt.", "At Pd1, Pd2, Pd3 and Te, a coarser mesh of k-points may change the gradient by up to a quarter, or by 0.04 × 10²¹ V/m² where it is small."]}, "run_times": {"this_property": ["Our DFT code, r²SCAN single point with electric field gradients, 2 runs (11 atoms, 800 eV cutoff): 23 s (486 k-points) and 70 s (972 k-points) on 16 vCPUs (AMD EPYC).", "Our DFT code, r²SCAN single point (11 atoms, 486 k-points): 15 s on 16 vCPUs (AMD EPYC).", "Together these used 29 vCPU-minutes."]}}